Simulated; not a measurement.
{"formula": "K4Cu3Br10", "space_group": "I4/mmm", "property": "orbital make-up of the electronic states", "method": {"name": "r²SCAN+U+rVV10 (U = 3 eV on Cu), with Löwdin's projections of the states", "program": "our DFT code", "known_error": "In our tests on eleven compounds of Cr to Ni, VASP's U, which acts on other orbitals than our DFT code's, gave the d states 1 to 9 points more of the valence edge, in one made the lowest empty state another band's, and moved the d states' centre up by up to 0.4 eV and the anion's p down by up to 0.6 in the five where those were compared, while another choice of orbitals often changes a share by 10 to 60% of itself."}, "notes": ["Our DFT code projects the states on free atoms' orbitals, made orthogonal by Löwdin's method, and our own script averages over energy, so counts and shares are approximate.", "A shell's centre is the mean energy of the middle 80% of its filled states, over all its element's atoms, and its marks are the means around their 10% and 90% points. Its count includes its share of the bonds, so a formally empty shell has one too.", "Energies are from the Fermi level, and states are counted down to −12 eV, or −17 for K 3p and Br 4p. A shell may have gaps between its marks, so its centre is a mean and needn't be a level. Weight in a distant band can pull a mark far out, and the centre too.", "The U lowers the filled states of the shell that it acts on and raises the empty ones, so these figures depend on its size.", "Densities of states are of both spins, and are converged to about 5%, except beside narrow peaks and in dips. Those at the Fermi level are averaged over about 0.1 eV, so beside a steep edge they take in its tail.", "The empty d shell of K isn't projected on, though those of Ca, Sr and Ba are. So the other atoms' figures take in part of that weight, and can read up to about a fifth higher than they would beside one of those three.", "The rest of the states lies in shells that aren't named, such as most elements' outer s, or in no orbital, as between the atoms. Most metals' empty p shells aren't projected on, so their neighbours' counts and shares take in part of that weight.", "These states are calculated without spin–orbit coupling, which would split Br 4p.", "The remaining notes are on the crystal's structure and ground state.", "r²SCAN+U+rVV10 can choose the wrong magnetic order, or give one to a crystal that really has none."], "caution": "The crystal's structure or ground state is in some doubt; see the notes after the results.", "values": {"filled_shells": {"K 3p": {"electrons_per_atom": 6.0, "centre_eV": -12.56, "lower_mark_eV": -12.6, "upper_mark_eV": -12.5}, "Cu 3d": {"electrons_per_atom": 9.6, "centre_eV": -3.07, "lower_mark_eV": -4.0, "upper_mark_eV": -1.5}, "Br 4p": {"electrons_per_atom": 5.5, "centre_eV": -1.97, "lower_mark_eV": -4.2, "upper_mark_eV": -0.6}}, "states_at_the_fermi_level_per_eV_per_atom": 0.3, "mean_states_per_eV_per_atom_in_ranges_from_the_fermi_level": {"−1.5 to 0 eV": 1.08, "−0.3 to 0 eV": 0.39, "0 to 0.3 eV": 0.26, "0 to 1.5 eV": 0.12}, "shares_at_the_fermi_level_percent": {"Br 4p": 70, "Cu 3d": 27, "the rest": 3}, "states_at_the_fermi_level_per_eV_per_atom_of_its_element": {"Cu 3d": 0.46, "Br 4p": 0.35}}, "structure": {"cell": {"a": 5.051, "c": 36.461}, "sites": [["K", "4e", 0, 0, 0.3004], ["K", "4e", 0, 0, 0.4315], ["Cu", "2a", 0, 0, 0], ["Cu", "4e", 0, 0, 0.1417], ["Br", "4c", 0, 0.5, 0], ["Br", "4e", 0, 0, 0.0692], ["Br", "4e", 0, 0, 0.2115], ["Br", "8g", 0, 0.5, 0.1374]], "relaxed_in": "r²SCAN+U+rVV10 (U = 3 eV on Cu)", "starting_structure": "a calculated one from the Alexandria database"}, "ground_state": {"method": "r²SCAN+U+rVV10", "program": "our DFT code", "energy_above_hull_meV_per_atom": 40, "magnetic_order": "ferromagnetic", "kind_of_order_is_decided_in_this_method": false}, "notes_on_the_results": {"notes": ["Within 1.5 eV of the Fermi level the density of states, per eV and atom and averaged over about 0.1 eV, is highest (1.67) at −1.20 eV. It stays above half of that from −2.28 to −0.43 eV, which reaches beyond those 1.5 eV. Within 1.5 eV of the Fermi level it is lowest (0.000) at the upper end of that range.", "The remaining notes are on the crystal's structure and ground state.", "The magnetic order is undecided, since the lowest states are too close to rank with confidence.", "The crystal comes out as a metal with its U, which suits insulators: a U favours moments, and an order of charges or orbitals that would open a gap can be missed."]}, "run_times": {"this_property": ["Our DFT code, r²SCAN+U+rVV10 single point with density of states, 2 runs (17 atoms, 13×13×13 k-mesh for the density of states, spin-polarised): 4.5 min (7×7×7 k-mesh) and 5.8 min (11×11×11 k-mesh) on 16 vCPUs."]}}